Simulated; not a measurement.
{"formula": "Rb3AuPb4", "space_group": "Pmmn", "property": "surface energy and band edges", "of": {"face": "(1 1 0)", "termination": "half a plane of Rb, with Rb at 1.58 Å and Pb at 1.72 Å beneath it as cut"}, "method": {"name": "r²SCAN on a slab, with HSE06 for the band edges that are marked so", "program": "dft", "known_error": "In our tests on ten faces, ionisation energies were on average 0.4 eV off in HSE06 and 0.8 in r²SCAN, and up to 1.1 and 1.7 too low (MgO), and seven faces' affinities 0.3 and 0.4 eV off on average, and up to 0.9 and 1.2; the surface energy is untested."}, "notes": ["The cut leaves half of one plane on each side, and a face that ends in a whole plane can have very different values.", "The slab is bare and stoichiometric. A learned potential (PET-OMat) chose its cut and starting positions, from which r²SCAN relaxed it, with its middle held. A reconstruction may have been missed.", "The remaining notes are on the crystal's structure and ground state.", "Without spin–orbit coupling, the gap in r²SCAN of a compound of Pb, Bi or Po can be far wider than the real one, as it is in PbTe and Bi₂Te₃."], "caution": "Some of these results are doubtful; see the notes after them.", "values": {"surface_energy_J_per_m2": 0.2, "ionisation_energy_eV": 2.34, "electron_affinity_eV": 1.8, "ionisation_energy_hse06_eV": 2.46, "electron_affinity_hse06_eV": 1.8, "gap_at_face_eV": 0.54, "tensile_surface_stress_averaged_over_directions_N_per_m": 0.1, "outer_atoms_move_out_from_slab_middle_A": {"Rb": -0.36}}, "structure": {"origin_choice": 2, "cell": {"a": 7.182, "b": 13.408, "c": 6.896}, "sites": [["Rb", "2a", 0.25, 0.25, 0.0528], ["Rb", "4e", 0.25, 0.0001, 0.6753], ["Au", "2b", 0.25, 0.75, 0.8159], ["Pb", "4e", 0.25, 0.6292, 0.1674], ["Pb", "4f", 0.5213, 0.25, 0.5351]], "relaxed_in": "r²SCAN", "starting_structure": "a calculated one from the Materials Project", "slab": {"atoms": 48, "thickness_A": 19.0, "surface_cell": {"a": 6.9, "b": 15.21, "gamma": 90.0}}}, "ground_state": {"method": "r²SCAN", "program": "dft", "energy_above_hull_meV_per_atom": 0, "magnetic_order": "none"}, "notes_on_the_results": {"notes": ["The cut breaks 15.3 Rb–Pb (3.85 to 4.22 Å) bonds per nm², besides 3.8 Rb–Rb (4.24 to 4.33 Å) and 1.9 Rb–Au (3.70 Å) contacts, for the two new faces together.", "The values leave out spin–orbit coupling, which takes the crystal's gap from 0.54 to 0.58 eV, and can move both band edges.", "Another cut of this face, which the learned potential puts about as low or lower, wasn't calculated to the end or failed a check.", "The remaining notes are on the crystal's structure and ground state.", "The crystal's relaxation moved far from the starting structure."]}, "run_times": {"this_property": ["The learned potential PET-OMat, first guess at the structure, which DFT may not use (16 atoms): 8 s on 4 vCPUs (Intel Xeon).", "The learned potential PET-OMat, screening and relaxations of candidate slabs, 3 runs (at most 128 atoms): from 48 s (1 face) to 7.5 min (12 faces) on 16 vCPUs (AMD EPYC), summing to 9.2 min.", "r²SCAN single point, 10 runs: from 13 s (32 atoms, 6 k-points, cell with vacuum) to 2.2 min (48 atoms, 32 k-points, cell with vacuum) on 16 vCPUs, summing to 7.4 min.", "r²SCAN single point, 5 runs (16 atoms): from 16 s (9 k-points, cell with vacuum) to 28 s (20 k-points, cell with vacuum) on 4 vCPUs (AMD EPYC), summing to 1.9 min.", "r²SCAN relaxation in a fixed cell, 6 runs (cell with vacuum): from 19 s (16 atoms, 16 k-points, 5 steps) to 1.7 min (48 atoms, 8 k-points, 6 steps) on 16 vCPUs, summing to 5.2 min.", "r²SCAN single point with band energies, 3 runs (cell with vacuum): from 31 s (32 atoms, 20 k-points, bands at 16 k-points) to 87 s (48 atoms, 10 k-points, bands at 17 k-points) on 16 vCPUs (AMD EPYC), summing to 3.0 min.", "r²SCAN single point with band energies, 2 runs (16 atoms, bands at 1 k-point): 17 s (24 k-points) and 20 s (32 k-points) on 4 vCPUs (AMD EPYC).", "HSE06 single point with band energies (16 atoms, 24 k-points, bands at 3 k-points): 27 s on 32 vCPUs (AMD EPYC).", "HSE06 single point, 3 runs (cell with vacuum): from 31 s (16 atoms, 9 k-points) to 2.6 min (32 atoms, 6 k-points) on 16 vCPUs, summing to 4.9 min.", "Together these used 8.3 vCPU-hours.", "These runs were for 4 cuts of its faces together."]}}